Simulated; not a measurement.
{"material": "I4/m Nb₂₁S₈(110) on Pm-3m ScAl₃(110)", "family": "joints between two conductors", "design": {"substrate": "ScAl3", "film": "Nb21S8", "fit": 1}, "method": "One abrupt interface between two stoichiometric slabs in vacuum, at 0 K, with the film strained to the substrate. Indices are on the axes of each space group's standard setting. Each crystal was relaxed beforehand in r²SCAN+rVV10 in VASP. The learned potential PET-MAD ranked its faces and endings, and with D3 chose the arrangement, and but for magnetic metals and some other magnets set the film's thinning and inner displacements and each slab's far face, which DFT holds as they are. r²SCAN+rVV10 in our DFT code (PAW, 480 eV, dipole correction) relaxed up to 6 Å on each side of the interface, and the same atoms of each slab alone, for up to three pairs of endings. The values are those of the pair with the highest work of separation less the cost of its two cuts, which is the potential's less what the bare slabs gain in DFT.", "check_against_measurements": {"summary": "The works were compared with published values for 30 pairs. The 6 pairs of solid elements, whose values rest on estimated surface energies, were 0.27 J/m² off (root mean square), but the 24 of a metal on a carbide, nitride or boride, mostly measured as liquid drops and then raised by 28% (the median by which the solid metals' calculated surface energies exceed their liquids' measured surface tensions), were 1.3 J/m² too high on average, and their differences hardly beat predicting none (1.15 against 1.26 J/m²). The work functions of 41 faces, nearly all of elements, were 0.31 eV off, and 0.11 eV too low on average. Works between other compounds, and the distance, are unchecked. About a fifth of the library was added after this comparison: most of its magnets, ordered alloys and semimetals, every crystal of over 24 atoms, and those with Pr, Nd or a noble gas.", "properties": {"work of separation": {"bar": "missed, with an error in a change of 1.18 J/m², against a bar of 0.45 and 1.44 for predicting no change", "least_change_taken_as_resolved": "1.45 J/m²"}, "contact potential": {"bar": "missed, with an error in a change of 0.41 eV, against a bar of 0.30 and 0.82 for predicting no change", "least_change_taken_as_resolved": "0.45 eV"}}}, "warnings": ["Only those faces of Nb₂₁S₈ that have small cells were tried, so it may have one of lower energy.", "Nothing tests how far the two crystals would react in time, or whether this interface could be grown. Other faces, endings or oxygen contents can give very different values."], "caution": "Some of these results are doubtful; see the notes after them.", "substrate": {"formula": "ScAl3", "space_group": "Pm-3m", "lattice_lengths_A": [4.079, 4.079, 4.079], "face": "(110)", "cells_in_the_ending": 1, "outer_planes_before_relaxing": "Al₂, ScAl at 1.4 Å, Al₂ at 2.9 Å", "on_the_relaxed_bare_face": "each element's outermost atom lies at a depth of 0.0 Å for Al and 1.4 Å for Sc", "bare_work_function_eV": 4.08}, "film": {"formula": "Nb21S8", "space_group": "I4/m", "lattice_lengths_A": [16.8, 16.8, 3.359], "face": "(110)", "cells_in_the_ending": 1, "outer_planes_before_relaxing": "Nb, Nb at 0.5 Å, Nb₂ at 1.4 Å, NbS at 2.0 Å", "on_the_relaxed_bare_face": "each element's outermost atom lies at a depth of 0.0 Å for Nb and 1.5 Å for S", "note": "The lattice lengths are the unstrained crystal's, and the bare levels the strained film's.", "bare_work_function_eV": 3.66}, "fit": "4 cells of Nb₂₁S₈(110) on 7 of ScAl₃(110), with [1-11] along [2-21], in 164.7 Å² and 228 atoms; the film is strained by +3.8% and −0.5% in the plane and −1.3% along its normal", "values": {"work_of_separation_J_per_m2": 3.47, "shortest_distance_across_A": 2.46, "contact_potential_eV": -0.42}, "standard_errors": {}, "definitions": {"work_of_separation_J_per_m2": "The energy to part the interface into two relaxed slabs, with the film still strained.", "shortest_distance_across_A": "The shortest distance between an atom of the substrate and one of the film.", "contact_potential_eV": "The film's work function less the substrate's, on the bare faces that join."}, "search": ["the learned potential PET-MAD, with D3's dispersion, relaxed 32 placings of 4 pairs of endings, and has a work of separation of 3.66 J/m² for this one", "ScAl₃ ends, before relaxing and in one cell of its face, in Al₂, ScAl at 1.4 Å, Al₂ at 2.9 Å", "Nb₂₁S₈ ends, before relaxing and in one cell of its face, in Nb, Nb at 0.5 Å, Nb₂ at 1.4 Å, NbS at 2.0 Å"], "other_endings": ["in the same DFT with ScAl₃ ending in ScAl, Al₂ at 1.4 Å, ScAl at 2.9 Å, which ranks 0.25 J/m² behind: contact potential +0.07 eV and work of separation 3.22 J/m², with a bare work function of 3.59 eV for ScAl₃ and Nb–Al nearest across (its joined cell's furthest atom, of Al, moved 2.02 Å; less sure, for a rearranged joined cell)"], "bonding": "shortest distance across 2.46 Å (S–Al, the film's atom first); contacts within 1.17 times their covalent radii and 0.7 Å of both atoms' shortest: S–Al 0.6 per nm² at 2.46 Å, Nb–Al 36.4 per nm² at 2.51–3.30 Å, Nb–Sc 4.2 per nm² at 2.99–3.48 Å", "structure": {"cell_A": [[4.079, 11.538, 0.0], [-12.238, 5.769, 0.0], [0.0, 0.0, 35.84]], "symbols": "Sc Al Al Al Sc Al Al Al Sc Al Al Al Sc Al Al Al Sc Al Al Al Sc Al Al Al Sc Al Al Al Sc Al Al Al Sc Al Al Al Sc Al Al Al Sc Al Al Al Sc Al Al Al Sc Al Al Al Sc Al Al Al Sc Al Al Al Sc Al Al Al Sc Al Al Al Sc Al Al Al Sc Al Al Al Sc Al Al Al Sc Al Al Al Sc Al Al Al Sc Al Al Al Sc Al Al Al Sc Al Al Al Sc Al Al Al Sc Al Al Al Sc Al Al Al S Nb Nb S Nb S Nb Nb Nb S Nb S Nb Nb S Nb Nb Nb Nb S Nb Nb Nb Nb S Nb Nb Nb Nb S Nb Nb S Nb S Nb Nb Nb S Nb S Nb Nb S Nb Nb Nb Nb S Nb Nb Nb Nb S Nb Nb Nb Nb S Nb Nb S Nb S Nb Nb Nb S Nb S Nb Nb S Nb Nb Nb Nb S Nb Nb Nb Nb S Nb Nb Nb Nb S Nb Nb S Nb S Nb Nb Nb S Nb S Nb Nb S Nb Nb Nb Nb S Nb Nb Nb Nb S Nb Nb Nb Nb", "substrate_atoms": 112, "positions_from_the_learned_potential_A": [[-8.16, 5.77, 6.79], [-8.16, 8.66, 6.82], [-6.12, 7.23, 8.2], [-6.12, 10.09, 8.2], [-8.16, 8.65, 9.76], [-8.16, 5.77, 9.69], [-6.12, 10.1, 11.13], [-6.12, 7.2, 11.14], [-8.16, 5.74, 12.54], [-8.11, 8.66, 12.6], [-6.15, 7.22, 13.94], [-6.08, 10.21, 14.12], [-8.08, 8.76, 15.46], [-8.07, 5.76, 15.44], [-5.86, 10.28, 16.97], [-8.11, 7.23, 17.77], [-8.16, 11.54, 6.79], [-8.16, 14.43, 6.82], [-6.12, 13.0, 8.2], [-6.12, 15.85, 8.2], [-8.16, 14.42, 9.76], [-8.16, 11.54, 9.69], [-6.12, 15.87, 11.13], [-6.12, 12.97, 11.14], [-8.14, 11.55, 12.62], [-8.22, 14.39, 12.77], [-6.22, 13.03, 14.26], [-6.16, 15.88, 14.14], [-7.8, 14.67, 16.57], [-7.85, 11.8, 16.25], [-10.34, 6.48, 16.48], [-5.41, 13.01, 17.39], [-4.08, 5.77, 6.79], [-4.08, 8.66, 6.82], [-2.04, 7.23, 8.2], [-2.04, 10.09, 8.2], [-4.08, 8.65, 9.76], [-4.08, 5.77, 9.69], [-2.04, 10.1, 11.13], [-2.04, 7.2, 11.14], [-4.04, 5.78, 12.62], [-4.09, 8.68, 12.55], [-2.01, 7.23, 14.03], [-2.04, 10.11, 14.07], [-4.12, 8.56, 15.29], [-5.85, 6.87, 16.59], [-3.16, 9.33, 17.59], [-3.69, 5.67, 15.77], [-4.08, 11.54, 6.79], [-4.08, 14.43, 6.82], [-2.04, 13.0, 8.2], [-6.12, 4.32, 8.2], [-4.08, 14.42, 9.76], [-4.08, 11.54, 9.69], [-6.12, 4.34, 11.13], [-2.04, 12.97, 11.14], [-4.1, 11.57, 12.63], [-4.1, 14.42, 12.58], [-2.03, 12.96, 14.02], [-6.08, 4.34, 13.98], [-4.03, 14.46, 15.36], [-3.85, 11.58, 15.69], [-6.05, 4.38, 16.68], [-1.71, 11.32, 17.36], [-0.0, 0.01, 6.79], [0.0, 2.89, 6.82], [-10.2, 7.23, 8.2], [-10.2, 10.09, 8.2], [-0.0, 2.89, 9.76], [-0.0, 0.0, 9.69], [-10.2, 10.1, 11.13], [-10.2, 7.2, 11.14], [-8.16, 17.28, 12.51], [0.01, 2.88, 12.53], [-10.15, 7.2, 13.92], [-10.16, 10.0, 13.81], [0.12, 2.93, 15.31], [3.87, 11.41, 15.26], [-10.14, 10.52, 16.29], [-10.98, 8.6, 17.81], [-0.0, 5.77, 6.79], [0.0, 8.66, 6.82], [2.04, 7.23, 8.2], [2.04, 10.09, 8.2], [-0.0, 8.65, 9.76], [-0.0, 5.77, 9.69], [2.04, 10.1, 11.13], [2.04, 7.2, 11.14], [-0.02, 5.76, 12.62], [0.02, 8.64, 12.7], [2.02, 7.24, 14.23], [1.94, 9.96, 14.16], [-0.5, 8.71, 16.03], [-0.33, 5.87, 15.71], [1.58, 10.19, 17.31], [2.03, 7.3, 16.9], [-0.0, 11.54, 6.79], [-4.08, 2.89, 6.82], [-2.04, 1.46, 8.2], [-2.04, 4.32, 8.2], [-4.08, 2.89, 9.76], [-0.0, 11.54, 9.69], [-2.04, 4.34, 11.13], [-2.04, 1.44, 11.14], [-0.01, 11.54, 12.57], [-4.08, 2.9, 12.59], [-2.02, 1.48, 13.88], [-2.04, 4.29, 14.06], [-4.1, 2.81, 15.47], [0.11, 11.54, 15.44], [-1.94, 4.23, 17.29], [-1.8, 1.54, 16.5], [-3.06, 9.35, 29.05], [-3.4, 5.28, 28.65], [-3.8, 11.74, 28.48], [-5.76, 4.35, 28.26], [-2.1, 7.47, 27.59], [-1.54, 12.51, 27.59], [-4.83, 6.05, 26.6], [-2.63, 10.26, 26.63], [-4.57, 2.94, 26.49], [-3.69, 8.07, 25.7], [-3.17, 13.01, 25.65], [-3.51, 4.94, 24.72], [-1.57, 8.6, 24.38], [-5.84, 4.08, 24.24], [-2.25, 11.08, 24.25], [-4.32, 7.02, 23.55], [-1.2, 13.06, 23.17], [-3.74, 4.48, 22.18], [-2.65, 10.23, 21.95], [-3.34, 12.67, 21.66], [-2.19, 7.36, 21.54], [-6.18, 3.42, 21.07], [-4.65, 6.3, 20.28], [-1.55, 12.46, 19.97], [-3.42, 8.69, 19.93], [-4.19, 11.14, 19.4], [-4.23, 3.79, 18.9], [-2.52, 6.84, 18.25], [-2.7, 13.75, 17.88], [-6.12, 10.8, 29.05], [-6.46, 6.73, 28.65], [-6.86, 13.18, 28.48], [-8.82, 5.79, 28.26], [-5.16, 8.91, 27.59], [-4.6, 13.95, 27.59], [-7.89, 7.49, 26.6], [-5.69, 11.7, 26.63], [-7.63, 4.38, 26.49], [-6.75, 9.51, 25.7], [-6.23, 14.45, 25.65], [-6.57, 6.38, 24.72], [-4.63, 10.04, 24.38], [-8.9, 5.53, 24.24], [-5.3, 12.52, 24.25], [-7.38, 8.47, 23.55], [-4.25, 14.51, 23.17], [-6.78, 5.91, 22.23], [-5.72, 11.72, 21.93], [-6.4, 14.1, 21.63], [-5.25, 8.88, 21.64], [-9.22, 4.85, 21.13], [-7.74, 7.81, 20.44], [-4.6, 13.93, 19.93], [-6.52, 10.24, 19.93], [-7.32, 12.55, 19.3], [-7.05, 5.17, 19.12], [-5.57, 8.34, 18.68], [-5.25, 15.86, 17.83], [-9.18, 12.24, 29.05], [-9.52, 8.17, 28.65], [2.32, 8.85, 28.48], [0.36, 1.47, 28.26], [-8.22, 10.35, 27.59], [-7.66, 15.39, 27.59], [-10.94, 8.94, 26.6], [-8.75, 13.14, 26.63], [-10.69, 5.82, 26.49], [-9.81, 10.95, 25.7], [2.95, 10.12, 25.65], [-9.63, 7.82, 24.72], [-7.69, 11.48, 24.38], [0.28, 1.2, 24.24], [-8.36, 13.96, 24.25], [-10.44, 9.91, 23.55], [-7.31, 15.94, 23.18], [-9.86, 7.37, 22.27], [-8.78, 13.13, 21.95], [2.83, 9.76, 21.64], [-8.37, 10.35, 21.58], [-0.07, 0.56, 21.16], [-10.82, 9.26, 20.4], [-7.62, 15.35, 19.89], [-9.63, 11.64, 19.78], [1.95, 8.26, 19.39], [-10.16, 6.64, 19.33], [-8.53, 9.86, 18.42], [3.82, 11.54, 18.02], [-0.0, 7.91, 29.05], [-0.34, 3.84, 28.65], [-0.74, 10.3, 28.48], [-2.7, 2.91, 28.26], [0.96, 6.02, 27.59], [1.52, 11.06, 27.59], [-1.77, 4.61, 26.6], [0.43, 8.81, 26.63], [-1.51, 1.5, 26.49], [-0.63, 6.62, 25.7], [-0.11, 11.57, 25.65], [-0.45, 3.5, 24.72], [1.49, 7.16, 24.38], [-2.78, 2.64, 24.24], [0.81, 9.64, 24.25], [-1.26, 5.58, 23.55], [1.87, 11.61, 23.19], [-0.71, 3.06, 22.22], [0.41, 8.75, 21.98], [-0.25, 11.2, 21.66], [0.81, 6.0, 21.52], [-3.15, 2.03, 21.11], [-1.68, 4.88, 20.22], [1.57, 11.05, 19.99], [-0.43, 7.26, 19.68], [-1.05, 9.64, 19.43], [-1.08, 2.4, 19.16], [0.5, 5.41, 18.31], [0.43, 12.71, 18.12]], "relaxed_positions_A": [[-8.16, 5.77, 6.79], [-8.16, 8.66, 6.82], [-6.12, 7.23, 8.2], [-6.12, 10.09, 8.2], [-8.16, 8.65, 9.76], [-8.16, 5.77, 9.69], [-6.12, 10.1, 11.13], [-6.12, 7.2, 11.14], [-8.14, 5.75, 12.56], [-8.11, 8.68, 12.62], [-6.14, 7.23, 13.94], [-6.09, 10.22, 14.13], [-8.06, 8.73, 15.52], [-8.04, 5.75, 15.47], [-5.84, 10.24, 17.0], [-8.07, 7.16, 17.84], [-8.16, 11.54, 6.79], [-8.16, 14.43, 6.82], [-6.12, 13.0, 8.2], [-6.12, 15.85, 8.2], [-8.16, 14.42, 9.76], [-8.16, 11.54, 9.69], [-6.12, 15.87, 11.13], [-6.12, 12.97, 11.14], [-8.14, 11.56, 12.63], [-8.21, 14.4, 12.76], [-6.23, 13.0, 14.31], [-6.15, 15.88, 14.15], [-7.78, 14.68, 16.6], [-7.85, 11.81, 16.45], [-10.31, 6.44, 16.55], [-5.4, 12.98, 17.42], [-4.08, 5.77, 6.79], [-4.08, 8.66, 6.82], [-2.04, 7.23, 8.2], [-2.04, 10.09, 8.2], [-4.08, 8.65, 9.76], [-4.08, 5.77, 9.69], [-2.04, 10.1, 11.13], [-2.04, 7.2, 11.14], [-4.05, 5.78, 12.62], [-4.09, 8.68, 12.55], [-2.02, 7.24, 14.03], [-2.06, 10.13, 14.06], [-4.12, 8.57, 15.29], [-5.83, 6.88, 16.59], [-3.12, 9.26, 17.59], [-3.68, 5.7, 15.77], [-4.08, 11.54, 6.79], [-4.08, 14.43, 6.82], [-2.04, 13.0, 8.2], [-6.12, 4.32, 8.2], [-4.08, 14.42, 9.76], [-4.08, 11.54, 9.69], [-6.12, 4.34, 11.13], [-2.04, 12.97, 11.14], [-4.09, 11.57, 12.66], [-4.09, 14.43, 12.6], [-2.02, 12.98, 14.06], [-6.07, 4.35, 14.02], [-4.04, 14.45, 15.38], [-3.85, 11.58, 15.72], [-6.05, 4.37, 16.77], [-1.72, 11.27, 17.41], [-0.0, 0.01, 6.79], [0.0, 2.89, 6.82], [-10.2, 7.23, 8.2], [-10.2, 10.09, 8.2], [-0.0, 2.89, 9.76], [-0.0, 0.0, 9.69], [-10.2, 10.1, 11.13], [-10.2, 7.2, 11.14], [-8.16, 17.28, 12.54], [0.02, 2.88, 12.56], [-10.16, 7.17, 13.96], [-10.17, 10.02, 13.87], [0.1, 2.94, 15.36], [3.89, 11.45, 15.3], [-10.11, 10.49, 16.37], [-11.02, 8.57, 17.88], [-0.0, 5.77, 6.79], [0.0, 8.66, 6.82], [2.04, 7.23, 8.2], [2.04, 10.09, 8.2], [-0.0, 8.65, 9.76], [-0.0, 5.77, 9.69], [2.04, 10.1, 11.13], [2.04, 7.2, 11.14], [-0.01, 5.78, 12.64], [0.01, 8.66, 12.68], [2.0, 7.26, 14.21], [1.95, 10.0, 14.17], [-0.4, 8.72, 15.87], [-0.31, 5.85, 15.75], [1.52, 10.21, 17.36], [1.95, 7.3, 16.9], [-0.0, 11.54, 6.79], [-4.08, 2.89, 6.82], [-2.04, 1.46, 8.2], [-2.04, 4.32, 8.2], [-4.08, 2.89, 9.76], [-0.0, 11.54, 9.69], [-2.04, 4.34, 11.13], [-2.04, 1.44, 11.14], [-0.02, 11.54, 12.6], [-4.08, 2.9, 12.6], [-2.01, 1.48, 13.92], [-2.02, 4.32, 14.04], [-4.06, 2.85, 15.49], [0.09, 11.58, 15.48], [-1.96, 4.2, 17.37], [-1.82, 1.53, 16.57], [-3.06, 9.36, 29.14], [-3.4, 5.29, 28.74], [-3.79, 11.75, 28.57], [-5.76, 4.36, 28.34], [-2.1, 7.47, 27.68], [-1.54, 12.51, 27.67], [-4.82, 6.06, 26.69], [-2.63, 10.26, 26.72], [-4.57, 2.94, 26.58], [-3.69, 8.07, 25.79], [-3.17, 13.01, 25.74], [-3.51, 4.95, 24.81], [-1.57, 8.6, 24.46], [-5.84, 4.09, 24.33], [-2.24, 11.08, 24.34], [-4.32, 7.03, 23.63], [-1.21, 13.07, 23.26], [-3.75, 4.48, 22.27], [-2.66, 10.19, 22.07], [-3.34, 12.64, 21.79], [-2.19, 7.36, 21.59], [-6.19, 3.39, 21.17], [-4.69, 6.25, 20.38], [-1.57, 12.41, 20.06], [-3.44, 8.63, 19.95], [-4.18, 11.11, 19.37], [-4.23, 3.75, 19.05], [-2.52, 6.8, 18.35], [-2.71, 13.72, 17.96], [-6.12, 10.8, 29.14], [-6.46, 6.73, 28.74], [-6.85, 13.19, 28.57], [-8.82, 5.8, 28.34], [-5.16, 8.91, 27.68], [-4.6, 13.96, 27.67], [-7.88, 7.5, 26.69], [-5.69, 11.71, 26.72], [-7.63, 4.39, 26.58], [-6.75, 9.52, 25.79], [-6.23, 14.46, 25.74], [-6.57, 6.39, 24.81], [-4.63, 10.05, 24.46], [-8.9, 5.53, 24.33], [-5.3, 12.53, 24.34], [-7.38, 8.47, 23.63], [-4.27, 14.5, 23.26], [-6.79, 5.9, 22.31], [-5.73, 11.67, 22.06], [-6.4, 14.1, 21.74], [-5.25, 8.86, 21.68], [-9.23, 4.86, 21.22], [-7.75, 7.76, 20.52], [-4.61, 13.85, 20.03], [-6.52, 10.21, 19.97], [-7.27, 12.57, 19.35], [-7.08, 5.12, 19.27], [-5.59, 8.3, 18.73], [-5.22, 15.78, 17.92], [-9.18, 12.24, 29.14], [-9.52, 8.18, 28.74], [2.33, 8.86, 28.57], [0.36, 1.47, 28.34], [-8.22, 10.36, 27.68], [-7.66, 15.4, 27.67], [-10.94, 8.94, 26.69], [-8.75, 13.15, 26.72], [-10.69, 5.83, 26.58], [-9.81, 10.96, 25.79], [2.95, 10.13, 25.74], [-9.63, 7.83, 24.81], [-7.69, 11.49, 24.46], [0.28, 1.21, 24.33], [-8.36, 13.97, 24.34], [-10.44, 9.91, 23.63], [-7.33, 15.95, 23.26], [-9.86, 7.36, 22.34], [-8.79, 13.11, 22.06], [2.81, 9.77, 21.76], [-8.35, 10.35, 21.64], [-0.07, 0.57, 21.22], [-10.82, 9.22, 20.49], [-7.65, 15.34, 20.01], [-9.61, 11.63, 19.83], [1.94, 8.28, 19.39], [-10.15, 6.63, 19.4], [-8.53, 9.78, 18.55], [3.82, 11.5, 18.08], [-0.0, 7.92, 29.14], [-0.34, 3.85, 28.74], [-0.73, 10.3, 28.57], [-2.7, 2.92, 28.34], [0.96, 6.03, 27.68], [1.52, 11.07, 27.67], [-1.76, 4.62, 26.69], [0.43, 8.82, 26.72], [-1.51, 1.5, 26.58], [-0.63, 6.63, 25.79], [-0.11, 11.57, 25.74], [-0.45, 3.5, 24.81], [1.49, 7.16, 24.46], [-2.78, 2.65, 24.33], [0.82, 9.64, 24.34], [-1.26, 5.59, 23.63], [1.86, 11.63, 23.29], [-0.7, 3.06, 22.3], [0.4, 8.73, 22.09], [-0.26, 11.2, 21.8], [0.83, 6.0, 21.56], [-3.14, 2.01, 21.18], [-1.68, 4.84, 20.32], [1.52, 11.03, 20.08], [-0.43, 7.23, 19.74], [-1.08, 9.6, 19.47], [-1.07, 2.36, 19.27], [0.5, 5.38, 18.4], [0.37, 12.75, 18.19]], "largest_force_eV_per_A": 0.07}, "notes_on_the_results": {"warnings": ["The joined cell has rearranged, moving an atom of Al in ScAl₃ by 2.5 Å, and another search could end elsewhere."]}, "run_times": ["structure search with the learned potential PET-MAD and D3 (228 atoms): 676 s on 16 vCPUs (AMD EPYC).", "r²SCAN+rVV10 relaxation of a slab in our DFT code, 5 runs (112 to 228 atoms): 89 to 1,438 s each on 16 vCPUs (Intel Xeon).", "r²SCAN+rVV10 single point of a slab in our DFT code, 2 runs (228 atoms): 315 to 786 s each on 60 vCPUs (AMD EPYC, Intel Xeon).", "r²SCAN+rVV10 single point of a slab in our DFT code, 3 runs (112 to 116 atoms): 141 to 396 s each on 16 vCPUs (Intel Xeon)."]}